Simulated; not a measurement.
{"formula": "Ta6IrSn", "space_group": "Pm-3", "property": "plasma frequency and Fermi velocity", "method": {"name": "r²SCAN", "program": "The DFT code and BoltzTraP2 26.3.1", "known_error": "In our tests on 28 metals, its plasma frequencies missed the measured ones by 13% in the median and were mostly too high, most of all in the magnets Fe and FeSn, at 1.7 and 2.6 times the measured."}, "notes": ["BoltzTraP2 interpolated the bands from 226 irreducible k-points. The sums over the Fermi surface are at 300 K, without spin–orbit coupling. The plasma frequency is Drude's, unscreened. All electrons are taken to have one mean free path λ, which isn't calculated. Correlations that make electrons heavier are left out.", "The remaining notes are on the crystal's structure and ground state.", "r²SCAN puts grey tin, the reference for Sn, about 0.1 eV per atom too far below white tin, the metal (against the real difference in Mehl et al., arXiv:2010.07168). So a metal's formation energy can be about 0.1 eV too high for each Sn atom, as our fit to measured intermetallics also finds, with a wide scatter. That changes its energy above the hull only where elemental Sn is a competing phase."], "structure": {"cell": {"a": 5.216}, "sites": [["Ta", "6f", 0.245, 0, 0.5], ["Ir", "1a", 0, 0, 0], ["Sn", "1b", 0.5, 0.5, 0.5]], "relaxed_in": "r²SCAN", "starting_structure": "a calculated one from the Open Quantum Materials Database"}, "values": {"plasma_frequency_eV": 3.23, "rms_fermi_velocity_1e5_m_per_s": 2.81, "resistivity_times_mean_free_path_1e-16_ohm_m2": 14.8}, "ground_state": {"method": "r²SCAN", "program": "dft", "energy_above_hull_meV_per_atom": 62, "magnetic_order": "none"}, "notes_on_the_results": {"notes": ["On their own k-mesh, these sums have 0.89 states per eV and atom at the Fermi level."]}, "run_times": {"this_property": ["r²SCAN single point with band energies, 2 runs (8 atoms, 432 k-points): 10 s (bands at 38 k-points) and 14 s (bands at 90 k-points) on 4 vCPUs (AMD EPYC).", "r²SCAN single point with band energies, 3 runs (8 atoms, 432 k-points): from 10 s (bands at 226 k-points) to 13 s (bands at 320 k-points) on 16 vCPUs (AMD EPYC), summing to 35 s.", "BoltzTraP2, band interpolation and Boltzmann transport, 3 runs (8 atoms, 6 bands): from 3 s (38 irreducible k-points) to 4 s (90 irreducible k-points) on 4 vCPUs (AMD EPYC), summing to 10 s.", "Together these used 12 vCPU-minutes."]}}